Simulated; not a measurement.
{"formula": "GaSeCl", "space_group": "Pnnm", "property": "spin–orbit splittings at the band edges", "method": {"name": "r²SCAN with spin–orbit coupling", "program": "dft", "known_error": "In our tests on 11 semiconductors with no atom heavier than tellurium, r²SCAN's split-off energies were typically 5% under the measured ones (in Carrier and Wei, arXiv:cond-mat/0403409), while its gaps are usually too narrow, and its spin splittings have had only one test against measurement (Sakano et al., arXiv:1205.3005)."}, "notes": ["The bands, and so the gap, were made self-consistent with spin–orbit coupling, with no atom moved.", "The crystal has an inversion, which with time reversal keeps every level twofold, so no band's spins are split.", "The remaining notes are on the crystal's structure and ground state.", "The gap in r²SCAN+rVV10 is typically 20 to 30% too narrow, by our tests."], "caution": "Some of these results are doubtful; see the notes after them.", "values": {"r²SCAN_gap_without_the_coupling_eV": 3.14, "r²SCAN_gap_with_the_coupling_eV": 3.05, "valence_top_at": "Γ", "conduction_bottom_at": "Γ", "valence_spin_splitting_meV": 0, "valence_spin_splitting_coefficient_α_eV_Å": 0, "conduction_spin_splitting_meV": 0, "conduction_spin_splitting_coefficient_α_eV_Å": 0}, "structure": {"cell": {"a": 5.571, "b": 14.268, "c": 3.777}, "sites": [["Ga", "4g", 0.0225, 0.1884, 0], ["Se", "4g", 0.2519, 0.3334, 0], ["Cl", "4g", 0.266, 0.0709, 0]], "relaxed_in": "r²SCAN+rVV10", "starting_structure": "a calculated one from the Materials Project"}, "ground_state": {"method": "r²SCAN+rVV10", "program": "dft", "energy_above_hull_meV_per_atom": 0, "magnetic_order": "none"}, "notes_on_the_results": {"notes": ["Without the coupling, the valence edge at Γ has three levels within 82 meV. With it, the second pair of levels there lies 58 meV lower than the first, and the third 155 meV lower. The closest fit to one threefold level has a split-off energy of 109 meV. That doesn't count as a value, since without the coupling another level lies only 9.7 meV beyond them, and may be among those pairs.", "Without the coupling, the conduction edge isn't a threefold level that lies clear of the other bands, so it gets no split-off energy."]}, "run_times": {"this_property": ["r²SCAN single point, 2 runs (12 atoms): 17 s (32 k-points) and 31 s (140 k-points) on 4 vCPUs (Intel Xeon).", "r²SCAN single point with band energies (12 atoms, 32 k-points, bands at 74 k-points): 18 s on 16 vCPUs (Intel Xeon).", "r²SCAN single point with band energies, 2 runs (12 atoms, 32 k-points): 12 s (bands at 5 k-points) and 22 s (bands at 8 k-points) on 4 vCPUs (Intel Xeon).", "r²SCAN+SOC single point with band energies (12 atoms, 32 k-points, with a search for the band edges over many further k-points): 6 s on 16 vCPUs (AMD EPYC).", "Together these used 12 vCPU-minutes."]}}